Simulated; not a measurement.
{"material": "amorphous SiO₂/largely crystalline HfO₂ with an oxide layer of 75% Eu and 25% La", "family": "dipole layers between amorphous silica and largely crystalline hafnia", "design": {"dopant": "Eu", "codopant": "La", "share": 25}, "added_cations_1e14_per_cm2": {"Eu": 5.44, "La": 1.81}, "method": "Learned potentials made this structure. NEP89 quenched the two films, and PET-MAD relaxed them, and then, with every mass set to 25 u, melted the middle of the stack at 5000 K, held it at 3200 K for 4.5 ps, cooled it to 1400 K in 9 ps and then to 100 K, and relaxed it. r²SCAN in VASP at 420 eV (PAW, Γ point, dipole correction) then relaxed it for up to 12 steps, towards 0.12 eV/Å. Atoms tagged 0 stayed where the potentials put them, and those tagged 2 moved as one body. A threshold shift is the vacuum step of a blank, which is the same stack with a layer of HfO₂, less this stack's. The learned potential is poor for open 4f shells, so it melted Y in place of Eu, and only the DFT relaxation tells the two apart. There Eu is trivalent, with its 4f electrons held in the core, so their levels are left out of the gap. Our DFT code has no PAW file of Eu, Gd or Yb with 4f in the core, so VASP calculated these cells. The undoped ones are our DFT code's.", "check_against_measurements": "This method missed its check: for six elements, differences between mean shifts were 0.32 V off, where 0.25 was allowed and predicting no change gives 0.44. That supports a large change's direction, and not its size. The other quantities are unchecked. No measured shift was compared for Eu.", "limits": "There is no silicon channel, gate metal or fixed charge, and the layer was put at the interface by hand. The potentials have no explicit long-range electrostatics. PET-MAD's energies favour large dipoles more than r²SCAN's do, so it probably exaggerates differences between layers. The slab's free faces can set its gap. The melt's height is fixed by an assumed volume for each oxide, which the added thickness mostly repeats.", "note": "This is one small glass. Its step scatters from glass to glass by 0.6 to 1.2 V, depending on the layer, so only the mean of many is a prediction. A state's shares are of its weight inside VASP's PAW spheres, and another division would give other shares.", "zero_of_the_shifts": "The blank only adds HfO₂ to HfO₂, which should shift nothing, yet its vacuum step lies 0.26 ± 0.05 V from that of the stack with no layer, for an unknown cause. So the zero of these shifts is unsure by about that much, and those from the blank were mostly more negative than the measured ones.", "threshold_shift_of_all_cells_V": {"mean": -0.453, "standard_error": 0.068, "cells": 128, "mean_from_the_stack_with_no_layer": -0.188}, "r2SCAN": {"vacuum_step_hafnia_less_silica_eV": -1.004, "slab_gap_eV": 4.229, "highest_filled_state_shares": {"O": 0.94, "Si": 0.0, "Hf": 0.05, "La": 0.0, "Eu": 0.0}, "lowest_empty_state_shares": {"O": 0.19, "Si": 0.01, "Hf": 0.66, "La": 0.03, "Eu": 0.11}, "threshold_shift_V": -0.167, "largest_force_left_eV_per_angstrom": 0.347, "dopants": {"Eu": {"effective_coordination_number": 5.15, "oxygen_bond_angstrom": 2.298, "share_of_its_oxygens_on_Si": 0.39, "share_of_its_oxygens_on_Hf": 0.64}, "La": {"effective_coordination_number": 5.03, "oxygen_bond_angstrom": 2.423, "share_of_its_oxygens_on_Si": 0.3, "share_of_its_oxygens_on_Hf": 0.7}}, "Si_O_Si_bridges": 43, "oxygens_on_one_Si": 10, "O_O_bonds": 0}, "structure_from_the_learned_potentials": {"cell_angstrom": [10.5, 10.5, 29.0], "elements": "O O O O O Si Si O O O O O O O Si O O Si O O O Si Si Si Si O O Si O O O Si O Si O O O O O O O Si O O O Si O Si O O Si Si O O Si O Si O O Si Si O O O Si O Si O O Si O Si Hf Hf Hf Hf Hf O O O O Hf O O Hf O Hf Hf Hf O O O O Hf O Hf O O O O O O O O O O O O O O O Hf Hf O Hf O Hf O O O Hf O Hf O O O O Hf O Hf O Hf Hf Hf O O O O O O O O O Hf O O La La O O Eu O Eu Eu O Eu O Eu O Eu O O O O", "tags": "11101111001111100001111010001011000001101101100001000001001011000110000121212121212221212211122211122221221121121221221211112211111121221221221111111111111111111111", "positions_angstrom": [[3.897, 0.957, 12.27], [2.671, 10.377, 10.188], [2.266, 4.599, 9.787], [6.349, 4.383, 5.552], [7.011, 8.939, 9.126], [4.118, 10.26, 13.419], [1.886, 3.984, 11.232], [5.026, 7.097, 11.666], [3.03, 7.819, 5.905], [0.044, 4.913, 8.283], [10.359, 0.223, 9.831], [8.406, 3.801, 12.326], [8.31, 9.967, 11.308], [6.339, 4.886, 11.327], [3.198, 1.264, 10.855], [4.617, 9.996, 6.073], [5.6, 1.878, 5.559], [1.66, 4.864, 8.339], [2.139, 3.711, 7.307], [4.716, 7.541, 17.932], [7.515, 7.437, 11.282], [6.986, 4.412, 12.776], [2.605, 9.921, 8.616], [7.954, 4.515, 5.817], [6.201, 6.431, 10.801], [3.749, 8.804, 8.254], [10.024, 2.492, 7.238], [2.183, 3.877, 5.686], [5.289, 2.796, 16.047], [4.959, 3.397, 7.632], [0.177, 9.858, 12.452], [9.49, 3.241, 11.285], [3.728, 3.622, 5.256], [8.817, 10.15, 5.953], [9.662, 0.844, 5.221], [1.021, 2.878, 5.091], [1.15, 9.013, 8.251], [6.128, 3.114, 13.542], [6.301, 6.504, 9.169], [2.187, 6.271, 7.744], [0.303, 4.183, 11.477], [6.524, 2.387, 15.009], [5.723, 0.973, 8.031], [9.473, 8.344, 9.605], [3.094, 0.913, 7.935], [6.803, 7.678, 8.104], [1.872, 5.429, 5.278], [10.202, 9.527, 8.735], [5.679, 7.827, 6.935], [2.059, 2.348, 11.25], [5.149, 3.364, 6.004], [10.038, 2.383, 5.611], [9.385, 9.998, 7.454], [8.171, 4.303, 7.432], [5.798, 0.552, 6.449], [4.249, 2.099, 9.93], [9.48, 3.697, 8.18], [8.848, 3.365, 5.071], [9.696, 1.73, 11.818], [4.233, 8.568, 6.74], [8.063, 8.686, 10.352], [9.108, 3.23, 9.694], [7.244, 10.468, 6.07], [8.555, 5.945, 5.3], [9.135, 7.288, 6.02], [2.91, 4.614, 12.292], [4.432, 1.922, 8.343], [8.223, 7.359, 7.378], [0.26, 7.228, 6.197], [1.817, 6.752, 6.233], [8.934, 8.699, 5.218], [9.82, 0.181, 11.391], [0.95, 1.374, 23.493], [5.012, 4.809, 19.882], [3.545, 3.125, 22.408], [9.68, 8.513, 19.422], [8.793, 6.625, 22.385], [3.639, 3.138, 20.3], [2.428, 4.873, 22.113], [6.097, 3.108, 19.434], [7.674, 4.876, 22.1], [2.318, 3.427, 18.519], [4.916, 3.129, 23.882], [7.358, 10.119, 23.918], [6.21, 1.373, 23.504], [10.41, 10.275, 18.317], [3.546, 6.626, 22.405], [9.745, 1.37, 19.543], [8.791, 10.124, 22.384], [2.102, 3.122, 23.929], [1.436, 6.804, 14.02], [1.332, 8.545, 19.375], [8.096, 8.08, 15.344], [6.21, 4.874, 23.502], [10.16, 3.124, 23.86], [0.954, 4.872, 23.495], [7.939, 3.004, 15.483], [3.609, 1.835, 18.074], [10.068, 0.402, 15.447], [4.955, 1.381, 21.923], [4.956, 8.375, 21.921], [7.359, 6.625, 23.916], [2.101, 6.625, 23.922], [3.565, 10.361, 20.123], [7.674, 8.374, 22.097], [10.202, 1.378, 21.903], [8.825, 1.872, 17.814], [2.982, 10.021, 17.066], [10.203, 8.378, 21.905], [9.042, 3.181, 20.239], [3.773, 0.8, 14.69], [6.212, 8.372, 23.5], [1.43, 5.273, 15.314], [7.358, 3.126, 23.918], [0.954, 8.376, 23.493], [3.921, 6.576, 20.317], [3.543, 10.128, 22.404], [4.914, 10.128, 23.876], [7.51, 8.602, 18.807], [2.1, 10.125, 23.926], [4.588, 0.787, 16.613], [9.182, 6.708, 20.275], [4.856, 1.462, 19.722], [9.931, 5.347, 15.54], [10.161, 6.626, 23.859], [4.914, 6.626, 23.881], [1.245, 3.578, 16.917], [5.843, 7.874, 19.523], [1.287, 5.045, 19.314], [4.654, 6.105, 16.336], [6.607, 5.566, 16.695], [9.857, 4.953, 19.736], [8.792, 3.125, 22.385], [2.004, 10.359, 18.718], [2.427, 1.377, 22.11], [10.203, 4.873, 21.907], [2.471, 6.451, 16.613], [2.43, 8.378, 22.112], [4.953, 4.879, 21.922], [1.217, 1.787, 19.269], [10.158, 10.13, 23.858], [7.674, 1.374, 22.107], [5.577, 9.672, 13.339], [8.562, 6.405, 16.467], [1.358, 3.377, 14.384], [8.897, 10.217, 20.311], [8.286, 10.096, 16.739], [0.877, 9.146, 14.409], [5.796, 0.457, 18.216], [9.674, 7.665, 17.579], [6.71, 7.866, 13.625], [3.614, 4.967, 14.87], [2.524, 6.877, 18.691], [7.291, 3.528, 17.645], [8.882, 4.933, 18.015], [3.479, 6.763, 13.201], [6.513, 0.784, 15.412], [10.159, 2.562, 15.671], [4.92, 7.304, 14.818], [3.415, 3.041, 13.862], [2.984, 9.096, 13.373], [6.506, 6.083, 19.684], [7.062, 5.677, 13.723], [3.896, 4.789, 18.167]]}, "structure_after_r2SCAN": {"cell_angstrom": [10.5, 10.5, 29.0], "elements": "O O O O O Si Si O O O O O O O Si O O Si O O O Si Si Si Si O O Si O O O Si O Si O O O O O O O Si O O O Si O Si O O Si Si O O Si O Si O O Si Si O O O Si O Si O O Si O Si Hf Hf Hf Hf Hf O O O O Hf O O Hf O Hf Hf Hf O O O O Hf O Hf O O O O O O O O O O O O O O O Hf Hf O Hf O Hf O O O Hf O Hf O O O O Hf O Hf O Hf Hf Hf O O O O O O O O O Hf O O La La O O Eu O Eu Eu O Eu O Eu O Eu O O O O", "tags": "11101111001111100001111010001011000001101101100001000001001011000110000121212121212221212211122211122221221121121221221211112211111121221221221111111111111111111111", "positions_angstrom": [[3.825, 1.012, 12.284], [2.673, 10.35, 10.19], [2.258, 4.605, 9.784], [6.349, 4.383, 5.552], [7.017, 8.926, 9.139], [4.134, 10.293, 13.387], [1.877, 3.951, 11.213], [5.04, 7.121, 11.52], [3.03, 7.819, 5.905], [0.044, 4.913, 8.283], [10.318, 0.231, 9.82], [8.397, 3.842, 12.301], [8.33, 9.887, 11.35], [6.313, 4.835, 11.225], [3.165, 1.26, 10.841], [4.617, 9.996, 6.073], [5.6, 1.878, 5.559], [1.66, 4.864, 8.339], [2.139, 3.711, 7.307], [4.757, 7.726, 17.839], [7.555, 7.35, 11.215], [6.941, 4.405, 12.692], [2.603, 9.917, 8.616], [7.954, 4.515, 5.817], [6.208, 6.387, 10.725], [3.749, 8.804, 8.254], [10.024, 2.492, 7.238], [2.183, 3.877, 5.686], [5.205, 2.851, 15.899], [4.959, 3.397, 7.632], [0.222, 9.895, 12.419], [9.48, 3.249, 11.281], [3.728, 3.622, 5.256], [8.817, 10.15, 5.953], [9.662, 0.844, 5.221], [1.021, 2.878, 5.091], [1.15, 9.013, 8.251], [6.117, 3.093, 13.442], [6.313, 6.464, 9.1], [2.187, 6.271, 7.744], [0.298, 4.177, 11.488], [6.501, 2.421, 14.94], [5.723, 0.973, 8.031], [9.494, 8.326, 9.591], [3.091, 0.911, 7.936], [6.803, 7.678, 8.104], [1.872, 5.429, 5.278], [10.202, 9.527, 8.735], [5.679, 7.827, 6.935], [1.974, 2.314, 11.123], [5.149, 3.364, 6.004], [10.038, 2.383, 5.611], [9.385, 9.998, 7.454], [8.171, 4.303, 7.432], [5.798, 0.552, 6.449], [4.245, 2.087, 9.936], [9.48, 3.697, 8.18], [8.848, 3.365, 5.071], [9.63, 1.728, 11.805], [4.233, 8.568, 6.74], [8.085, 8.64, 10.346], [9.11, 3.23, 9.689], [7.244, 10.468, 6.07], [8.555, 5.945, 5.3], [9.135, 7.288, 6.02], [2.943, 4.545, 12.254], [4.431, 1.923, 8.35], [8.223, 7.359, 7.378], [0.26, 7.228, 6.197], [1.817, 6.752, 6.233], [8.934, 8.699, 5.218], [9.806, 0.182, 11.388], [0.95, 1.618, 23.411], [5.004, 5.029, 19.815], [3.544, 3.368, 22.326], [9.72, 8.748, 19.428], [8.792, 6.868, 22.303], [3.627, 3.376, 20.224], [2.428, 5.117, 22.031], [6.076, 3.307, 19.422], [7.673, 5.119, 22.018], [2.348, 3.634, 18.45], [4.915, 3.372, 23.8], [7.357, 10.362, 23.836], [6.209, 1.616, 23.422], [10.416, 10.494, 18.296], [3.545, 6.87, 22.323], [9.754, 1.598, 19.485], [8.79, 10.368, 22.302], [2.101, 3.366, 23.847], [1.418, 6.853, 13.904], [1.324, 8.822, 19.407], [8.206, 8.212, 15.3], [6.21, 5.118, 23.42], [10.159, 3.368, 23.778], [0.954, 5.116, 23.413], [7.885, 3.102, 15.408], [3.601, 2.003, 18.005], [10.128, 0.49, 15.388], [4.954, 1.624, 21.841], [4.955, 8.618, 21.839], [7.358, 6.868, 23.834], [2.1, 6.868, 23.84], [3.536, 10.612, 20.099], [7.674, 8.617, 22.015], [10.201, 1.621, 21.821], [8.87, 2.074, 17.74], [3.003, 10.117, 17.128], [10.202, 8.622, 21.823], [9.056, 3.412, 20.166], [3.806, 0.763, 14.704], [6.211, 8.616, 23.418], [1.454, 5.395, 15.259], [7.358, 3.369, 23.836], [0.953, 8.619, 23.411], [3.957, 6.808, 20.224], [3.543, 10.371, 22.322], [4.914, 10.371, 23.794], [7.543, 8.776, 18.708], [2.099, 10.369, 23.844], [4.588, 0.862, 16.615], [9.206, 6.928, 20.214], [4.848, 1.683, 19.668], [9.957, 5.548, 15.518], [10.16, 6.869, 23.777], [4.914, 6.87, 23.799], [1.283, 3.806, 16.86], [5.875, 8.052, 19.422], [1.309, 5.237, 19.241], [4.685, 6.274, 16.269], [6.66, 5.777, 16.618], [9.896, 5.178, 19.696], [8.791, 3.369, 22.303], [1.995, 10.606, 18.714], [2.426, 1.62, 22.028], [10.202, 5.116, 21.825], [2.491, 6.67, 16.476], [2.429, 8.622, 22.03], [4.952, 5.123, 21.84], [1.212, 2.039, 19.198], [10.158, 10.374, 23.776], [7.673, 1.618, 22.025], [5.604, 9.753, 13.219], [8.646, 6.6, 16.499], [1.367, 3.498, 14.356], [8.882, 10.45, 20.243], [8.367, 10.217, 16.691], [0.905, 9.154, 14.379], [5.783, 0.623, 18.226], [9.76, 7.846, 17.584], [6.805, 7.949, 13.547], [3.642, 5.103, 14.851], [2.485, 7.15, 18.578], [7.283, 3.718, 17.602], [8.923, 5.123, 17.984], [3.522, 6.796, 13.106], [6.516, 0.841, 15.42], [10.157, 2.687, 15.63], [4.979, 7.44, 14.754], [3.484, 3.078, 13.927], [3.012, 9.122, 13.339], [6.518, 6.257, 19.57], [6.927, 5.69, 13.613], [3.928, 4.986, 18.075]]}, "run_times": ["melt and quench of 2 cells with the learned potential PET-MAD, 64 runs (164 atoms): 1,841 to 7,386 s each on 4 vCPUs (AMD EPYC, Intel Xeon).", "r²SCAN relaxation in VASP, 128 runs (164 atoms): 1,684 to 7,032 s each on 16 vCPUs (AMD EPYC, Intel Xeon).", "HSE06 single point in VASP, 4 runs (164 atoms): 1,469 to 5,395 s each on 16 vCPUs (AMD EPYC, Intel Xeon)."]}